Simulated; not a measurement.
{"formula": "Li4CoIrO6", "space_group": "C2", "property": "electric field gradients and quadrupole couplings", "method": {"name": "r²SCAN+U (U = 2.3 eV on Co)", "program": "dft", "known_error": "These runs use the DFT code's usual PAW data, as the ground state did."}, "notes": ["The gradients are for atoms at rest. Vzz is the tensor's principal value of largest size. A coupling is the size of eQVzz/h, for the isotope's tabulated quadrupole moment Q (Stone, IAEA, INDC(NDS)-0833, 2021). A site's number counts its element's sites in the structure's order.", "Spin–orbit coupling is left out, which can move the gradients at and beside Ir. In our tests it moved some heavy elements' by next to nothing, and Bi's in Bi₂Se₃ by over half.", "The gradient at Ir depends on how its open d shell is filled, which spin–orbit coupling, left out here, can change. In our tests on four salts of Fe with nearly degenerate d orbitals, the splittings were mostly 1.6 to 3 times too large.", "The remaining notes are on the crystal's structure and ground state.", "The ground state's two gaps alone don't show whether spin–orbit coupling has inverted the bands.", "With spin–orbit coupling a gap in r²SCAN+U is usually too narrow, unless the bands are inverted, so it needn't be nearer the real one than the gap without.", "The magnetic orders were compared without spin–orbit coupling, which is strong on Ir, and can change which is lowest.", "r²SCAN+U can choose the wrong magnetic order, or give one to a crystal that really has none."], "caution": "Some of these results are doubtful; see the notes after them.", "structure": {"cell": {"a": 4.979, "b": 8.768, "c": 5.003, "beta": 108.84}, "sites": [["Li", "2a", 0, 0, 0], ["Li", "2a", 0, 0.3247, 0], ["Li", "2a", 0, 0.6852, 0], ["Li", "2b", 0, 0.1742, 0.5], ["Co", "2b", 0, 0.8344, 0.5], ["Ir", "2b", 0, 0.5041, 0.5], ["O", "4c", 0.2215, 0.6734, 0.7299], ["O", "4c", 0.2504, 0.4907, 0.2757], ["O", "4c", 0.2564, 0.3425, 0.7303]], "relaxed_in": "r²SCAN+U (U = 2.3 eV on Co)", "starting_structure": "a calculated one from the Open Quantum Materials Database"}, "values": {"sites": {"Li1": {"Vzz_1e21_V_per_m2": 0.059, "asymmetry": 0.6, "isotope": "7Li", "quadrupole_coupling_size_MHz": 0.057, "highest_NQR_line_MHz": 0.03}, "Li2": {"Vzz_1e21_V_per_m2": 0.029, "asymmetry": 0.17, "isotope": "7Li", "quadrupole_coupling_size_MHz": 0.028, "highest_NQR_line_MHz": 0.014}, "Li3": {"Vzz_1e21_V_per_m2": -0.117, "asymmetry": 0.01, "isotope": "7Li", "quadrupole_coupling_size_MHz": 0.113, "highest_NQR_line_MHz": 0.057}, "Li4": {"Vzz_1e21_V_per_m2": 0.008, "asymmetry": 0.94, "isotope": "7Li", "quadrupole_coupling_size_MHz": 0.0082, "highest_NQR_line_MHz": 0.0046}, "Co": {"Vzz_1e21_V_per_m2": -2.65, "asymmetry": 0.74, "isotope": "59Co", "quadrupole_coupling_size_MHz": 26.9, "highest_NQR_line_MHz": 5.43}, "Ir": {"Vzz_1e21_V_per_m2": 26.0, "asymmetry": 0.32, "Vzz_axis": "at 20° to its shortest bond (to O)", "isotope": "191Ir", "quadrupole_coupling_size_MHz": 512, "highest_NQR_line_MHz": 261}, "O1": {"Vzz_1e21_V_per_m2": 6.27, "asymmetry": 0.97, "isotope": "17O", "quadrupole_coupling_size_MHz": 3.88, "highest_NQR_line_MHz": 1.03}, "O2": {"Vzz_1e21_V_per_m2": -5.27, "asymmetry": 0.81, "isotope": "17O", "quadrupole_coupling_size_MHz": 3.26, "highest_NQR_line_MHz": 0.89}, "O3": {"Vzz_1e21_V_per_m2": -10.1, "asymmetry": 0.43, "isotope": "17O", "quadrupole_coupling_size_MHz": 6.26, "highest_NQR_line_MHz": 1.82}}}, "ground_state": {"method": "r²SCAN+U", "program": "dft", "energy_above_hull_meV_per_atom": 24, "magnetic_order": "antiferromagnetic"}, "notes_on_the_results": {"notes": ["By Löwdin's projections in the DFT code, Ir's d orbitals hold 6.80 electrons, and dxy + dx²−y² − (dxz + dyz)/2 − dz² is +0.48, with z along the axis of Vzz. These counts move charge from anions to cations, so they compare only between sites with like neighbours, and to about 0.03 electron. A positive imbalance makes Vzz more positive, but uneven p orbitals, which aren't counted, often outweigh it.", "The gradient at Ir is less sure than the known error says.", "The gradients are those of the magnetic state, whose order, uneven filling of the orbitals or slight distortion can give a site a gradient or an asymmetry that the structure's symmetry forbids. Where it makes a site's atoms differ, the largest is given. Vzz runs from −6.21 to +6.27 at O1. An NQR line leaves out the hyperfine field of that order, which would split it.", "Where the asymmetry is near 1, Vzz's sign and axis say little.", "The remaining notes are on the crystal's structure and ground state.", "The crystal has moments on Ir, which has no U, and in our tests on such compounds the gap in r²SCAN+U was typically a third of HSE06's."]}, "run_times": {"this_property": ["r²SCAN+U single point with electric field gradients (24 atoms, 210 k-points, spin-polarised): 98 s on 16 vCPUs (Intel Xeon).", "r²SCAN+U single point (24 atoms, 210 k-points, spin-polarised): 5.0 min on 16 vCPUs (Intel Xeon).", "Together these used 1.8 vCPU-hours."]}}